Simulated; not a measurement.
{"formula": "U3Ru4Al12", "space_group": "P6_3/mmc", "property": "relaxed structure and formation energy", "method": {"name": "r²SCAN", "program": "dft", "known_error": "On compounds of Pa to Cm in our tests, with or without rVV10, it missed over 50 measured formation enthalpies by 0.07 to 0.08 eV per atom and 147 volumes by 2.2% on average. Its competing phases and elements may have used any of our builds. Put on one zero, their energies agreed within 0.13 meV per atom in nine of ten, but about one magnetic run in fifty ended in another state."}, "notes": ["A learned potential took the relaxation's first steps, and DFT finished it. No distortion of lower symmetry was looked for, except any that an order of spins or orbitals brings, so the crystal may be unstable against one.", "The values with spin–orbit coupling rest on a further run, with no atom moved and the spins started along c. All the others leave it out. With Pa to Cm we haven't tested the coupling's effect on the formation energy against measurement, and it can differ much between functionals and between programs.", "The hull is built from a list of measured and predicted phases of these elements, in the same method. Most of those were relaxed by a learned potential and then loosely by DFT, which in a few left the potential's cell as it was.", "In our tests the cohesive energies of 22 transition metals missed by 0.4 eV per atom on average, and a compound carries its elements' errors in proportion.", "In our tests the cohesive energies of Th to Cm missed by up to 1 eV per atom.", "The states at the Fermi level are averaged over about 0.1 eV.", "A label such as Ru1 counts that element's sites, in the structure's order.", "Our list of phases has no other structure of this formula, so none was compared.", "The relaxed crystal is itself among the listed phases, one from the Materials Project.", "A partly filled 5f shell has several states in r²SCAN, and a calculation can end in one that is up to 0.1 eV per atom above the lowest, with another gap and another ranking of the magnetic orders. In our tests, r²SCAN's volumes for metals with moments on uranium ran from 4% too small to 7% too large.", "The moments on uranium are the spins alone, without the orbital moment, which opposes the spin and is usually as large or larger. The real moments on uranium, and their order, may be quite different, and in many such metals they vanish.", "Uranium has no stable isotope, so this crystal is radioactive.", "DFT can miss strong correlation in the 5f bands of uranium, so the real states at the Fermi level may be quite different.", "r²SCAN can give a metal moments that are too large, or that the real one lacks, and can choose the wrong order."], "caution": "Some of these results are doubtful; see the notes after them.", "structure": {"cell": {"a": 8.821, "c": 9.428}, "sites": [["U", "6h", 0.1968, 0.3936, 0.25], ["Ru", "2a", 0, 0, 0], ["Ru", "6g", 0.5, 0, 0], ["Al", "2b", 0, 0, 0.25], ["Al", "4f", "1/3", "2/3", 0.011], ["Al", "6h", 0.562, 0.124, 0.25], ["Al", "12k", 0.1613, 0.3226, 0.5788]], "relaxed_in": "r²SCAN", "before_relaxation": {"source": "a calculated one from the Open Quantum Materials Database", "space_group": "P6_3/mmc", "cell": {"a": 8.831, "c": 9.438}, "sites": [["U", "6h", 0.2021, 0.4042, 0.25], ["Ru", "2a", 0, 0, 0], ["Ru", "6g", 0.5, 0, 0], ["Al", "2b", 0, 0, 0.25], ["Al", "4f", "1/3", "2/3", 0.0141], ["Al", "6h", 0.5616, 0.1232, 0.25], ["Al", "12k", 0.1608, 0.3216, 0.5804]]}}, "values": {"formation_energy_eV_per_atom": -0.566, "energy_above_hull_meV_per_atom": 8, "cohesive_energy_eV_per_atom": 5.02, "band_gap_eV": 0.0, "states_at_fermi_level_per_eV_per_atom": 0.47, "unenhanced_sommerfeld_coefficient_mJ_per_K2_per_mol_of_atoms": 1.11, "density_g_per_cm3": 7.54, "volume_Å3_per_atom": 16.72, "magnetic_order": "antiferromagnetic", "kind_of_order_is_decided_in_this_method": true, "net_moment_μB_per_formula_unit": 0.0, "formation_energy_with_spin_orbit_eV_per_atom": -0.574, "band_gap_with_spin_orbit_eV": 0.0, "states_at_fermi_level_with_spin_orbit_per_eV_per_atom": 0.51, "dimensions_of_bonding": 3, "is_polar": false, "nearest_neighbours_Å": {"Ru–Al": 2.36, "U–Al": 3.01}, "neighbours": {"U": "11 Al at 3.01 to 3.21 Å, 4 Ru at 3.33 Å and 2 U at 3.61 Å", "Ru1": "8 Al (2 at 2.36 and 6 at 2.57 Å) [cube]", "Ru2": "8 Al (2 at 2.54, 2 at 2.55 and 4 at 2.69 Å) and 4 U at 3.33 Å [icosahedron]", "Al1": "2 Ru at 2.36 Å (180° apart), 6 Al at 2.95 Å and 3 U at 3.01 Å", "Al2": "3 Ru at 2.55 Å, 6 Al (3 at 2.76 and 3 at 2.93 Å) and 3 U at 3.07 Å [icosahedron]", "Al3": "2 Ru at 2.54 Å, 8 Al (2 at 2.77, 4 at 2.80 and 2 at 2.93 Å) and 2 U at 3.05 Å [icosahedron]", "Al4": "3 Ru (1 at 2.57 and 2 at 2.69 Å), 7 Al at 2.76 to 3.23 Å and 3 U (1 at 3.15 and 2 at 3.21 Å)"}, "lowest_mixture_of_other_formulas": [{"formula": "RuAl2", "space_group": "Fddd", "share_of_atoms": 0.632, "formation_energy_eV_per_atom": -0.769, "structure_is_from": "the Materials Project"}, {"formula": "UAl2", "space_group": "P6_3/mmc", "share_of_atoms": 0.316, "formation_energy_eV_per_atom": -0.279, "structure_is_from": "the Materials Project"}, {"formula": "U", "share_of_atoms": 0.053}], "energy_above_that_mixture_meV_per_atom": 8}, "notes_on_the_results": {"notes": ["The formation energy is relative to α-U, hcp Ru and fcc Al.", "In its magnetic order, a distortion shifts atoms by up to 0.05 Å, which is averaged out in the structure that is given."]}, "run_times": {"relaxation_and_ground_state": ["The learned potential PET-OMat, first guess at the structure, which DFT may not use (38 atoms): 9 s on 4 vCPUs (AMD EPYC).", "r²SCAN single point, 21 runs: from 11 s (38 atoms, 5×5×5 k-mesh, light settings) to 7.0 min (76 atoms, 108 k-points, spin-polarised) on 16 vCPUs (AMD EPYC), summing to 43 min.", "r²SCAN relaxation, 5 runs (spin-polarised): from 4.9 min (38 atoms, 100 k-points, 7 steps) to 40 min (38 atoms, 6×6×6 k-mesh, 5 steps) on 16 vCPUs (AMD EPYC), summing to 2.3 h.", "r²SCAN relaxation, 5 runs (spin-polarised): from 41 min (38 atoms, 100 k-points, 6 steps) to 2.6 h (38 atoms, 6×6×6 k-mesh, 12 steps) on 32 vCPUs (AMD EPYC), summing to 6.5 h.", "r²SCAN single point, 3 runs (38 atoms, spin-polarised): from 3.9 min (5×5×5 k-mesh, light settings) to 23 min (6×6×6 k-mesh) on 16 vCPUs (AMD EPYC), summing to 33 min.", "r²SCAN relaxation, with its SCF unconverged, 5 runs (spin-polarised): from 7.5 min (38 atoms, 72 k-points) to 1.8 h (38 atoms, 6×6×6 k-mesh, 4 steps) on 16 vCPUs (AMD EPYC), summing to 2.4 h.", "r²SCAN single point with band energies (38 atoms, 6×6×6 k-mesh, bands at 120 k-points, spin-polarised): 31 min on 16 vCPUs (AMD EPYC).", "r²SCAN single point with density of states (38 atoms, 36 k-points, 288-point k-mesh for the density of states, spin-polarised): 3.0 min on 16 vCPUs (AMD EPYC).", "r²SCAN+SOC single point with density of states (38 atoms, 36 k-points, 288-point k-mesh for the density of states): 10 min on 16 vCPUs (AMD EPYC).", "Together these used 315 vCPU-hours."]}}